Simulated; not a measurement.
{"formula": "Rb2LiGaCl6", "space_group": "P-3m1", "property": "band gap", "method": {"name": "HSE06, without phonons or spin–orbit coupling, but for the values that name the coupling", "program": "dft"}, "structure": {"cell": {"a": 6.919, "c": 5.946}, "sites": [["Rb", "2d", "1/3", "2/3", 0.2561], ["Li", "1a", 0, 0, 0], ["Ga", "1b", 0, 0, 0.5], ["Cl", "6i", 0.1605, 0.8395, 0.7333]], "relaxed_in": "r²SCAN+rVV10", "starting_structure": "a calculated one from the Alexandria database"}, "values": {"band_gap_eV": 4.74, "gap_type": "direct", "valence_top_at": "Γ", "conduction_bottom_at": "Γ", "least_direct_gap_eV": 4.74, "band_gap_with_spin_orbit_eV": 4.74}, "ground_state": {"method": "r²SCAN+rVV10", "program": "dft", "energy_above_hull_meV_per_atom": 7, "band_gap_eV": 3.83, "magnetic_order": "none"}, "notes_on_the_results": {"notes": ["Spin–orbit coupling doesn't change the gap in r²SCAN on this structure, and so is taken not to change HSE06's."], "on_the_method": {"known_error": "In our tests on ten ionic halides to which it gave 4 to 6 eV, HSE06 was 1.1 to 2.6 eV narrower than the measured band gap."}}, "run_times": {"this_property": ["HSE06 single point with band energies (10 atoms, 36 k-points, bands at 3 k-points): 16 s on 16 vCPUs (Intel Xeon).", "r²SCAN single point, 2 runs (10 atoms): 6 s (48 k-points) and 9 s (180 k-points) on 4 vCPUs (Intel Xeon).", "r²SCAN single point with band energies, 2 runs (10 atoms, 48 k-points): 7 s (bands at 13 k-points) and 22 s (bands at 54 k-points) on 4 vCPUs (Intel Xeon).", "r²SCAN+SOC single point with band energies (10 atoms, 48 k-points, with a search for the band edges over many further k-points): 8 s on 16 vCPUs (Intel Xeon).", "Together these used 9.3 vCPU-minutes.", "Of these, the runs added for a study of the band edges with spin–orbit coupling (methods run: r²SCAN, r²SCAN+SOC) used 5.1 vCPU-minutes.", "A calculation may also rest on runs that weren't added for it."]}}